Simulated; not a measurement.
{"formula": "Sr2CaWO6", "space_group": "P2_1/c", "property": "the gap in a hybrid whose exact exchange follows the crystal's screening at every distance", "method": {"name": "a range-separated dielectric-dependent hybrid, starting from the crystal as relaxed in r²SCAN", "program": "dft", "run_in": "DD-RSH-CAM with spin–orbit coupling", "in_general": "DD-RSH-CAM (Chen et al., 2018, Phys. Rev. Materials 2, 073803) has full exact exchange at short range, and at long range a share 1/ε∞, by r²SCAN. Elements beyond Ni bring spin–orbit coupling, except beside some lanthanides. Zero-point motion is omitted. On 37 semiconductors without O or Cu, at measured cells, its mean error was 0.16 eV, and plain HSE06's 0.22. Many oxides' gaps are 0.5 to 1 eV too wide. The DFT code gives the permittivity, the screening and the levels. Our own scripts fit the range, and find the band edges, taking levels between the k-mesh's points from a like hybrid of shorter range.", "caveats": ["Where a band edge is made of d levels whose shell isn't full, DD-RSH-CAM's gap can be far too wide: by 1 to 3 eV in the monoxides from MnO to NiO (Liu et al., 2020, J. Phys.: Condens. Matter 32, 015502). In our tests it is 0.7 eV too wide in TiO₂, whose shell is empty, and in LiCoO₂, whose cobalt has no moment, it is 6.5 eV where HSE06 gives 4.2."]}, "notes": ["The DFT code calculated the crystal as relaxed in r²SCAN, with no atom moved, and made its orbitals self-consistent in the dielectric-dependent hybrid DD-RSH-CAM. Here its share of exact exchange falls from 100% at short range to 25.1% at long range, and the rest is PBE's. The share is half way down when two electrons are 0.34 Å apart.", "Where a band edge is made of d levels whose shell isn't full, DD-RSH-CAM's gap can be far too wide: by 1 to 3 eV in the monoxides from MnO to NiO (Liu et al., 2020, J. Phys.: Condens. Matter 32, 015502). In our tests it is 0.7 eV too wide in TiO₂, whose shell is empty, and in LiCoO₂, whose cobalt has no moment, it is 6.5 eV where HSE06 gives 4.2."], "structure": {"cell": {"a": 5.759, "b": 5.876, "c": 10.026, "beta": 125.22}, "sites": [["Sr", "4e", 0.2391, 0.0426, 0.7485], ["Ca", "2a", 0, 0, 0], ["W", "2d", 0.5, 0, 0.5], ["O", "4e", 0.1918, 0.1874, 0.4602], ["O", "4e", 0.2691, 0.7325, 0.4524], ["O", "4e", 0.3557, 0.0271, 0.2733]], "relaxed_in": "r²SCAN", "starting_structure": "a measured one from the Crystallography Open Database"}, "values": {"band_gap_by_DD-RSH-CAM_in_eV": 5.96, "excess_of_the_least_direct_gap_over_the_band_gap_by_DD-RSH-CAM_in_eV": 0.07, "electronic_permittivity_by_r²SCAN": 3.98, "inverse_range_of_the_screening_in_Å⁻¹": 1.4}, "notes_on_the_results": {"notes": ["The share at long range is the inverse of the electronic permittivity, which by perturbation theory in r²SCAN is 3.98, the mean of the principal values 3.94, 3.99 and 4.01.", "The inverse range, μ = 1.40 Å⁻¹, is fitted to the screening, as calculated at 1148 wavevectors in the random-phase approximation on r²SCAN's bands.", "Band gap in DD-RSH-CAM, with spin–orbit coupling: 5.96 eV, indirect, from the zone-boundary point k = (0.5, 0, −1) to Γ. The least direct gap is 6.04 eV, at Γ. Without the coupling the band gap is 6.00 eV. The change that the coupling makes was found on a coarser k-mesh. Here k is in the reciprocal axes of the conventional cell."]}, "run_times": {"this_calculation": ["r²SCAN DFPT permittivity and Born charges with their ground state (20 atoms, 36 k-points, further k-points of its own for the field's response): 23 s on 16 vCPUs (AMD EPYC).", "RPA@r²SCAN dielectric matrix at one q-point with its ground state (20 atoms, 2 k-points, 1,156 empty bands, 150 eV screening cutoff): 34 s on 16 vCPUs (AMD EPYC).", "DD-RSH-CAM single point, 2 runs (20 atoms): 44 s (18 k-points) and 67 s (24 k-points) on 16 vCPUs.", "DD-RSH-CAM's screened stand-in single point with band energies, 2 runs (20 atoms): 2.5 min (18 k-points, bands at 10 k-points) and 2.6 min (24 k-points, bands at 8 k-points) on 16 vCPUs.", "r²SCAN+SOC single point with band energies (20 atoms, 24 k-points, with a search for the band edges over many further k-points): 23 s on 16 vCPUs (AMD EPYC).", "DD-RSH-CAM+SOC single point (20 atoms, 18 k-points): 6.6 min on 16 vCPUs (Intel Xeon 6975P-C).", "DD-RSH-CAM's screened stand-in+SOC single point with band energies (20 atoms, 18 k-points, bands at 2 k-points): 5.7 min on 32 vCPUs (AMD EPYC).", "Together these used 7.0 vCPU-hours."]}}